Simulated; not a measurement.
{"formula": "BeSiAsP", "space_group": "Cc", "property": "point defect", "of": {"defect": "Nb on Si's site"}, "method": {"name": "DD-RSH-CAM supercell at one k-point, with the atoms held where r²SCAN left them after a search in PBEsol, and corrected for its size", "program": "VASP 6.6.1, with our DFT code for the band gap and the permittivities, and pydefect 0.10.1 for the correction", "known_error": "Seventeen donors' levels were 0.19 eV from measured ones on average, but the six deeper than 0.1 eV were 0.4 off and the worst 1.7."}, "notes": ["Charges from +1 to −3 were calculated, in a supercell of 48 atoms whose images lie 9.8 Å apart. There, at one mean-value k-point, away from Γ, VASP relaxed 16 defect structures with PBEsol, and then, with r²SCAN, the best at each charge that the defect held. A relaxation stops, often at its first step in the second functional, once it is predicted to gain under 4 meV more in the first or 8 meV in the second, and that gain is counted. One that runs out of steps may have up to 50 meV left. The size correction (after Kumagai and Oba) uses a static permittivity of 10.1 to 10.5 by axis.", "Where Nb has a partly filled d or f shell, its levels are less sure, since its structures and spins are r²SCAN's, and a hybrid too can misplace such a shell.", "Each charge's spin was chosen in PBEsol, at a k-point that splits degenerate levels, so a higher one may be the true one. Only the nearest neighbours are listed, so longer bonds may be left out.", "The remaining notes are on the crystal's structure and ground state.", "The gap in r²SCAN is typically 20 to 30% too narrow, by our tests."], "structure": {"cell": {"a": 7.39, "b": 7.39, "c": 6.372, "beta": 125.22}, "sites": [["Be", "4a", 0, 0.133, 0], ["Si", "4a", 0.0134, 0.3807, 0.4999], ["As", "4a", 0.1241, 0.1164, 0.7501], ["P", "4a", 0.1392, 0.3685, 0.2499]], "relaxed_in": "r²SCAN", "starting_structure": "a calculated one from the Open Quantum Materials Database"}, "values": {"host_band_gap_eV": 1.76, "stable_charges": [1, 0, -1], "transition_levels": [{"charges": "+1/0", "above_valence_band_eV": 0.34, "below_conduction_band_eV": 1.42}, {"charges": "0/-1", "above_valence_band_eV": 1.21, "below_conduction_band_eV": 0.55}]}, "ground_state": {"method": "r²SCAN", "program": "our DFT code", "energy_above_hull_meV_per_atom": 4, "magnetic_order": "none"}, "notes_on_the_results": {"notes": ["VASP then ran DD-RSH-CAM on three of the defect's structures and on the perfect cell, with the atoms held. Those are the states that were stable in r²SCAN or might become so, and the hybrid hasn't tested any other charge. The valence-band top is the perfect cell's highest level, moved by r²SCAN's step from its k-point to the true top, and the gap of 1.8 eV is DD-RSH-CAM's by our DFT code. DD-RSH-CAM's share of exact exchange falls from 100% at short range to 11% at long range, which is the inverse of the crystal's electronic permittivity, and is half way between at 0.4 Å.", "As the Fermi level rises through the gap, the defect's charge goes from +1 to 0, then −1. (+1/0) lies 0.34 eV above the valence-band top and 1.42 eV below the conduction-band bottom. (0/−1) lies 1.21 eV above the valence-band top and 0.55 eV below the conduction-band bottom.", "Counting from the valence-band top, the study from r²SCAN's energies, in HSE06's gap of 1.7 eV, has (+1/0) at 0.46 eV; (0/−1) at 1.26 eV. That puts (+1/0) 1.25 eV and (0/−1) 0.45 eV below HSE06's conduction-band bottom.", "At a charge of +1, it has 2 P at 2.41 Å and 2 As at 2.49 Å, where Si had 2 P at 2.26 Å and 2 As at 2.35 Å. At a charge of 0, with one unpaired electron and 83% of the atoms' spin on one Nb, it has 2 P at 2.41 Å and 2 As at 2.49 Å, where Si had 2 P at 2.26 Å and 2 As at 2.35 Å. At a charge of −1, with two unpaired electrons and 85% of the atoms' spin on one Nb, it has 2 P at 2.43 Å and 2 As at 2.51 Å, where Si had 2 P at 2.26 Å and 2 As at 2.35 Å."]}, "run_times": {"this_property": ["Our DFT code, r²SCAN DFPT permittivity and Born charges with their ground state (8 atoms, 147 k-points, 686-point k-mesh for the density and further k-points of its own for the field's response): 62 s on 16 vCPUs (AMD EPYC).", "Our DFT code, RPA@r²SCAN dielectric matrix at one q-point with its ground state (8 atoms, 9 k-points, 1,276 empty bands, 150 eV screening cutoff): 39 s on 16 vCPUs (AMD EPYC).", "Our DFT code, DD-RSH-CAM single point (8 atoms, 5×5×5 k-mesh): 55 s on 16 vCPUs (AMD EPYC).", "Our DFT code, DD-RSH-CAM's screened stand-in single point with band energies, 2 runs (8 atoms, 5×5×5 k-mesh): 66 s (bands at 1 k-point) and 75 s (bands at 2 k-points) on 16 vCPUs (AMD EPYC).", "Our DFT code, r²SCAN single point (8 atoms, 75 k-points): 9 s on 4 vCPUs (AMD EPYC).", "Our DFT code, HSE06 single point with band energies, 2 runs (8 atoms, 5×5×5 k-mesh): 47 s (bands at 1 k-point) and 58 s (bands at 2 k-points) on 16 vCPUs (AMD EPYC).", "Our DFT code, r²SCAN single point with band energies (8 atoms, 128 k-points, bands at 4 k-points): 12 s on 4 vCPUs (AMD EPYC).", "Our DFT code, r²SCAN DFPT Γ-point phonons, permittivity and Born charges with their ground state (8 atoms, 147 k-points, 686-point k-mesh for the density and further k-points of its own for the field's response): 75 s on 16 vCPUs (AMD EPYC).", "pydefect, finite-size charge corrections, 20 runs: 2 to 3 s each on 4 vCPUs, summing to 43 s.", "Its runs, timed or not, include those on the perfect crystal, and the semilocal search for the defect's structures."]}}